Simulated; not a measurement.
{"step": "CCHCCHC* → CCHC* + CHC*", "face": "Ni(111)", "about": "Part of a network of reactions for the thermal atomic layer deposition of Ni on itself. The slab was cut from the crystal at rev-vdW-DF2's lattice (a = 3.497 Å), and is 6.1 Å thick, with its lowest 50% of atoms held. It's a magnet in rev-vdW-DF2, with up to 0.7 μB on an atom, and the learned potentials that proposed its structures take no spin. In rev-vdW-DF2's tests of this slab with Cl, CO and an adatom, a finer k-mesh than the energies' moved an energy of adsorption by up to 0.01 eV (0.8%), a wider cell (where the site was the same) by 0.007 eV (0.4%), and more held layers by 0.01 eV (0.6%), where the percentages are of those energies' mean size. r²SCAN+rVV10 makes the clean slab a stronger magnet than rev-vdW-DF2 does (0.81 μB an atom against 0.65), and can stand apart on it: counted from CH₄ and H₂, it puts a C atom 0.48 eV higher, against at most 0.13 on the pure metals without spin.", "method": "Plane-wave PAW DFT in our DFT code. rev-vdW-DF2 made the structures and vibrations, from starts that learned potentials proposed, and r²SCAN+rVV10, optB88-vdW and RPBE are single points on those structures. optB88-vdW is close kin to rev-vdW-DF2, so their agreement shows little, and RPBE has no dispersion, so it binds large fragments too weakly. A star marks what is adsorbed. Each fragment is alone in its cell on a clean face, where a film that grows is crowded and rough. Energies are electronic, with no zero-point energy unless they say so. The slab is Ni64, with its lowest 32 atoms held, in a cell of 0.85 nm² by 22.5 Å, with a dipole correction. Its k-mesh is 2×2 shifted for structures and 3×3 shifted for energies, which are extrapolated from a Gaussian smearing of 0.2 eV. Each energy had a search for lower electronic states. rev-vdW-DF2's also tested for a magnet, and the other methods have spin only where it found one. Wavenumbers are with the slab held still, so by the reduced mass the stretch of a bond to one of its atoms is too low, by up to about half where that atom is much the lighter. Reactants and products are each at their lowest found, and apart, from runs that aren't among those timed here. Atoms count as bonded within 1.22 times the sum of their covalent radii plus 0.1 Å, and hollows of different stacking aren't told apart.", "search": "The learned potential PET-MAD began 18 scans and 40 guesses with the bonds half made, and refined the lowest, which it also tried at 24 other places. Another learned potential climbed from 32 copies of the lowest tops. DFT tried 3 of the lowest paths, and a lower one may exist. Moves between sites and conformers are taken to be faster than the step. One calculator jumped between all these structures, which is the likely cause of any warning on its trajectory's energy.", "known_errors": ["Against 15 barriers of small molecules on Ru, Rh, Ir and NiAl, derived from measurements (three are those of functionals that match molecular beams, one of them RPBE), the mean absolute error was 0.41 eV (46% of the mean size) in rev-vdW-DF2, 0.50 (55%) in r²SCAN+rVV10, 0.35 (39%) in optB88-vdW and 0.16 (18%) in RPBE. On average rev-vdW-DF2 put the 7 from the gas 0.56 eV (77%) too low, the 5 splittings on the surface 0.29 eV (31%) too low and the 3 recombinations 0.28 eV (22%) too high. In rev-vdW-DF2, 29 differences between them of over 0.2 eV (0.87 on average) were 58% off, and 86% had the right sign. So rev-vdW-DF2 missed our pass mark (0.2 eV and 25%, with differences under 50% off and 85% right in sign). RPBE met it. Trends between faces are barely tested. No measured case had a halogen, a precursor or a large ligand, or was on Mo or a silicide.", "A random 162 steps were searched again on PET-MAD alone, about three times as hard and from another seed. In rev-vdW-DF2 its top was over 0.1 eV lower (about 14% of a typical barrier) in 24, and that much higher in 11. Only 10 of the lower ones were converged saddles that lead to the products, and those were at most 0.5 eV lower.", "As a test of the program alone, VASP made r²SCAN+rVV10 single points on the same structures for 1099 steps of smaller fragments without spin. Its barriers differed from our DFT code's by a mean 0.004 eV (0.6% of their mean size), and by at most 0.03."], "outcome": "The top is a saddle that was converged on DFT's forces, with a negative curvature along its mode. DFT relaxations from its two sides gave the structures before and after it. Those could stop at 0.05 eV/Å, so either may be a shelf and no true minimum.", "top_above_the_reactants_eV": {"rev-vdW-DF2": 1.47, "r²SCAN+rVV10": 1.54, "optB88-vdW": 1.48, "RPBE": 1.53, "range": "0.07 eV, 5% of their mean size (0.07 eV without RPBE)"}, "reaction_energy_eV": {"rev-vdW-DF2": 0.48, "r²SCAN+rVV10": 0.52, "optB88-vdW": 0.52, "RPBE": 0.51, "range": "0.04 eV, 8% of their mean size (0.04 eV without RPBE)", "signs": "agree"}, "rates": {"about": "By transition-state theory, at kT/h over the highest in free energy of the top and the two sides, with no tunnelling, diffusion or count of equivalent paths. Where two fragments meet, a constant is per site, and is to be multiplied by both coverages. The adsorbate's atoms vibrate harmonically on a rigid slab, with imaginary modes and those under 50 cm⁻¹ raised to that, which understates the entropy of what is loosely bound.", "°C": [200, 300, 400], "forward": {"rev-vdW-DF2_zero_point_change_to_the_top_eV": -0.09, "rev-vdW-DF2_prefactor_over_the_top_at_300_°C_per_s": "1.6e+13", "log10_rate_constant_per_s": {"rev-vdW-DF2": [-1.6, 1.1, 3.0], "r²SCAN+rVV10": [-2.3, 0.5, 2.5], "optB88-vdW": [-1.6, 1.0, 2.9], "RPBE": [-2.2, 0.6, 2.6], "range": [0.7, 0.6, 0.5], "range_without_RPBE": [0.7, 0.6, 0.5]}}, "backward": {"rev-vdW-DF2_zero_point_change_to_the_top_eV": -0.02, "rev-vdW-DF2_prefactor_over_the_top_at_300_°C_per_s": "8.6e+12", "log10_rate_constant_per_s": {"rev-vdW-DF2": [2.5, 4.4, 5.7], "r²SCAN+rVV10": [2.3, 4.2, 5.5], "optB88-vdW": [2.9, 4.7, 6.0], "RPBE": [2.2, 4.1, 5.5], "range": [0.7, 0.6, 0.5], "range_without_RPBE": [0.6, 0.5, 0.5]}}}, "in_rev-vdW-DF2": {"apart": {"CCHCCHC*": "C to 3 Ni (×3); C to 1 Ni (×2)", "CHC*": "C to 3 Ni (×2)", "CCHC*": "C to 3 Ni (×2); C to 1 Ni"}, "along_the_path": {"before": {"eV_against_the_top_on_the_structures_mesh": -1.13, "parting_C2–C4_Å": 1.48, "bonded": "C to 3 Ni (×3); C to 1 Ni (×2)"}, "top": {"eV_against_the_top_on_the_structures_mesh": 0.0, "parting_C2–C4_Å": 2.15, "bonded": "C to 3 Ni (×3); C to 1 Ni (×2)"}, "after": {"eV_against_the_top_on_the_structures_mesh": -0.73, "parting_C2–C4_Å": 3.29, "bonded": "C to 3 Ni (×4); C to 1 Ni"}}, "at_the_top": {"bonds_to_the_slab_Å": {"C1–Ni(s)": [1.87, 1.87, 2.05], "C2–Ni(s)": [1.96], "C4–Ni(s)": [1.85, 1.91, 1.98], "C5–Ni(s)": [2.06], "C7–Ni(s)": [1.83, 1.85, 1.94]}, "own_bonds_Å": {"C1–C2": 1.32, "C2–H3": 1.08, "C4–C5": 1.43, "C5–H6": 1.09, "C5–C7": 1.43}, "bader_charge_e": -1.22, "bader_charges_e": {"C1": -0.36, "C2": -0.23, "H3": 0.14, "C4": -0.38, "C5": -0.04, "H6": 0.08, "C7": -0.42}, "work_function_eV": {"clean": 5.33, "with_it": 4.72}, "d_band_centre_of_the_bonded_atoms_when_clean_eV": -1.46, "moment_of_the_cell_μB": {"clean": 41.45, "with_it": 38.07}, "largest_move_of_a_slab_atom_Å": 0.22, "wavenumbers_cm-1": "282i 245 274 294 339 377 411 429 450 459 496 546 614 805 832 1086 1187 1202 1458 3040 3185", "structure_Å": "C1 0.00 0.00 1.31; C2 0.88 0.65 2.05; H3 1.06 1.13 3.01; C4 2.80 0.03 1.30; C5 3.01 -1.21 1.98; H6 2.41 -1.58 2.81; C7 3.93 -2.01 1.23; Ni(s) 0.09 -1.39 0.06; Ni(s) -1.13 0.81 0.06; Ni(s) 1.48 0.87 0.20; Ni(s) 3.93 0.83 0.08; Ni(s) 2.57 -1.43 -0.02; Ni(s) 5.17 -1.36 0.05; Ni(s) 3.91 -3.51 0.15"}}, "run_times": ["a search for a fragment's poses with the learned potential PET-MAD (71 atoms): 650 s on 16 vCPUs (Intel Xeon).", "a search for a step's saddles with the learned potential PET-MAD (71 atoms): 600 s on 16 vCPUs (Intel Xeon).", "rev-vdW-DF2 search for a saddle and its ends in our DFT code, with the learned potential PET-MAD choosing the steps (71 atoms): 1,085 s on 16 vCPUs (AMD EPYC).", "rev-vdW-DF2 relaxation of a slab in our DFT code (64 atoms): 78 s on 16 vCPUs (AMD EPYC).", "rev-vdW-DF2 single point on a slab in our DFT code, with a search for lower electronic states, 3 runs (64 to 71 atoms): 144 to 168 s each on 16 vCPUs (AMD EPYC, Intel Xeon).", "r²SCAN+rVV10 single point on a slab in our DFT code, with a search for lower electronic states, 2 runs (64 to 71 atoms): 550 to 595 s each on 16 vCPUs (AMD EPYC, Intel Xeon).", "optB88-vdW single point on a slab in our DFT code, with a search for lower electronic states, 2 runs (64 to 71 atoms): 124 to 158 s each on 16 vCPUs (AMD EPYC).", "RPBE single point on a slab in our DFT code, with a search for lower electronic states, 2 runs (64 to 71 atoms): 197 to 316 s each on 16 vCPUs (AMD EPYC, Intel Xeon).", "searches for saddles and their ends with a learned potential, and not DFT (71 atoms): 20 s on one shared H100.", "rev-vdW-DF2 force constants of an adsorbate by finite differences in our DFT code, 2 runs (71 atoms): 394 to 1,251 s each on 16 vCPUs (AMD EPYC, Intel Xeon)."]}